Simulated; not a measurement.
{"formula": "Pb2ZnNiO6", "space_group": "R3", "property": "band gap", "method": {"name": "HSE06, without phonons or spin–orbit coupling", "program": "dft", "known_error": "In our tests on 44 magnetic insulators of 3d metals, HSE06 missed the measured gap, mostly an edge of absorption, by 0.7 eV on average, and was usually too wide."}, "notes": ["Whether the gap is direct is judged in the zone of the magnetic cell, which is twice as large as the crystal's primitive cell and folds its bands.", "Spin–orbit coupling, which is left out, may narrow or close this gap.", "In our tests on 186 insulators with lead, it took 0.3 eV off the gap in the median, and up to 1.4.", "HSE06 can hold up moments and open a false gap in a compound that is really a metal, as many with one d electron or a mixed valence are.", "HSE06 with spin–orbit coupling isn't set up here for magnets.", "The remaining notes are on the crystal's structure and ground state.", "The ground state's two gaps alone don't show whether spin–orbit coupling has inverted the bands.", "r²SCAN+U can choose the wrong magnetic order, or give one to a crystal that really has none."], "caution": "The crystal's structure or ground state is in some doubt; see the notes after the results.", "structure": {"cell": {"a": 5.406, "c": 14.272}, "sites": [["Pb", "3a", 0, 0, 0], ["Pb", "3a", 0, 0, 0.4957], ["Zn", "3a", 0, 0, 0.2175], ["Ni", "3a", 0, 0, 0.7075], ["O", "9b", 0.045, 0.6913, 0.7755], ["O", "9b", 0.0474, 0.3622, 0.2764]], "relaxed_in": "r²SCAN+U (U = 2.4 eV on Ni)", "starting_structure": "a calculated one from the Alexandria database"}, "values": {"band_gap_eV": 0.85, "gap_type": "direct", "least_direct_gap_eV": 0.85, "band_gap_with_spin_orbit_eV": null, "sizes_of_the_largest_moments_within_atomic_spheres_μB": {"Ni": 1.71}}, "ground_state": {"method": "r²SCAN+U", "program": "dft", "energy_above_hull_meV_per_atom": 9, "band_gap_eV": 0.0, "band_gap_with_spin_orbit_eV": 0.05, "magnetic_order": "antiferromagnetic", "kind_of_order_is_decided_in_this_method": false}, "notes_on_the_results": {"notes": ["The structure was relaxed as a metal's, since r²SCAN+U leaves it no gap.", "The remaining notes are on the crystal's structure and ground state.", "The magnetic order is undecided, since the lowest states are too close to rank with confidence.", "The crystal comes out as a metal with its U, which suits insulators: a U favours moments, and an order of charges or orbitals that would open a gap can be missed."]}, "run_times": {"this_property": ["HSE06 single point, 2 runs (20 atoms, 64 k-points, spin-polarised): 2.0 to 2.1 min each on 16 vCPUs (Intel Xeon).", "PBEsol+U single point, 2 runs (20 atoms, 12 k-points, spin-polarised): 10 to 12 s each on 4 vCPUs (Intel Xeon).", "PBEsol+U search for the lowest filling of the orbitals (20 atoms, 12 k-points, spin-polarised, light settings): 22 s on 4 vCPUs (Intel Xeon).", "HSE06 single point with band energies (20 atoms, 64 k-points, bands at 9 k-points, spin-polarised): 4.2 min on 16 vCPUs (Intel Xeon).", "Together these used 2.3 vCPU-hours."]}}